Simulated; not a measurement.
{"formula": "Ca2YbSbO6", "space_group": "Pc", "property": "magnetic ground state among collinear orders", "method": {"name": "r²SCAN", "program": "dft", "known_error": "On compounds of Ce, Yb and the actinides in our tests, it told rightly whether a magnet has a net moment or is an antiferromagnet in 29 of 41, and gave moments to 30 of 43 that have no magnetic order. Its competing phases and elements may have used any of our builds. Put on one zero, their energies agreed within 0.13 meV per atom in nine of ten, but about one magnetic run in fifty ended in another state."}, "notes": ["The moments are spins alone, and a site's is that within a sphere whose radius is about 0.4 of its atom's shortest bond.", "The values with spin–orbit coupling rest on a further run, with no atom moved and the spins started along c. All the others leave it out.", "r²SCAN binds trivalent Yb too weakly, by about 0.6 eV for each Yb atom beyond its usual error, and divalent YbCl₂ by 0.4, in our tests against measurement. It also puts Yb's filled 4f levels too high, which narrows the gap of a compound of divalent Yb or closes it.", "Beside the open 4f shell of trivalent Ce, Eu or Yb, the gap in r²SCAN usually opens at the 4f levels, and was 4 to 8 times too narrow in our tests on five oxides.", "With spin–orbit coupling a gap in r²SCAN is usually too narrow, so it needn't be nearer the real one than the gap without."], "caution": "Some of these results are doubtful; see the notes after them.", "values": {"magnetic_order": "ferromagnetic", "kind_of_order_is_decided_in_this_method": false, "net_moment_μB_per_formula_unit": 1.0, "magnetisation_T": 0.09, "site_moments_μB": {"Yb": 0.93}, "with_spin_orbit": {"sizes_of_spin_moments_μB": {"Yb": 0.85}, "net_spin_moment_μB_per_formula_unit": 0.92}, "without_it_on_the_same_k_points": {"sizes_of_spin_moments_μB": {"Yb": 0.93}, "net_spin_moment_μB_per_formula_unit": 1.0}, "list_of_orders": [{"order": "parallel spins", "energy_meV_per_magnetic_atom": 0}, {"order": "spins opposed in none of the Yb–Yb pairs at 5.35 Å, none at 5.53 Å and all at 5.82 Å", "energy_meV_per_magnetic_atom": 0.0}, {"order": "spins opposed in half of the Yb–Yb pairs at 5.35 Å, none at 5.53 Å and none at 5.82 Å", "energy_meV_per_magnetic_atom": 0.1}, {"order": "spins opposed in half of the Yb–Yb pairs at 5.35 Å, none at 5.53 Å and all at 5.82 Å", "energy_meV_per_magnetic_atom": 0.1}, {"order": "spins opposed in all of the Yb–Yb pairs at 5.35 Å, all at 5.53 Å and none at 5.82 Å", "energy_meV_per_magnetic_atom": 0.1}]}, "structure": {"cell": {"a": 5.533, "b": 5.817, "c": 9.692, "beta": 123.83}, "sites": [["Ca", "2a", 0, 0.2017, 0], ["Ca", "2a", 0.2292, 0.2515, 0.7437], ["Yb", "2a", 0.4483, 0.3055, 0.4763], ["Sb", "2a", 0.7349, 0.2394, 0.2501], ["O", "2a", 0.009, 0.4923, 0.8401], ["O", "2a", 0.0891, 0.0659, 0.3107], ["O", "2a", 0.395, 0.4089, 0.2132], ["O", "2a", 0.5092, 0.0571, 0.6705], ["O", "2a", 0.6231, 0.3289, 0.024], ["O", "2a", 0.822, 0.1733, 0.4776]], "relaxed_in": "r²SCAN", "starting_structure": "a guess, made by putting other elements into another crystal's structure, and relaxing or resizing it with learned potentials"}, "ground_state": {"method": "r²SCAN", "program": "dft", "energy_above_hull_meV_per_atom": 0}, "notes_on_the_results": {"notes": ["By their coarse meshes of k-points, the list's energies can be several meV off.", "The lowest orders that were compared lie within 1 meV per magnetic atom of each other, so in this method the crystal would order only below about 10 K, if at all, unless other pairs of spins couple more strongly.", "The magnetic order is undecided, since the lowest states are too close to rank with confidence. One of them has opposed spins and no net moment, and the values are for another.", "This is the lowest state found from 13 collinear starts. The list's distances and energies, per Yb, are from rougher runs with fewer k-points, on the structure relaxed from parallel spins. In the rougher runs, an opposed order at +0.2 meV per Yb has a gap in r²SCAN that is 0.07 eV wider than parallel spins'. The list leaves out further states, from +0.1 up."]}}